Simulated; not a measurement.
{"fragment": "Ru(tmm)(CO)3", "formula": "RuC7H6O3", "covered_by": "Al*, 24 in the cell, or 14.9 a nm²", "abbreviations": {"tmm": "trimethylenemethane, C4H6"}, "face": "RuAl(100)", "about": "Part of a network of reactions for the thermal atomic layer deposition of RuAl on itself. The slab was cut from the crystal at rev-vdW-DF2's lattice (a = 2.993 Å), and is 8.8 Å thick, with its lowest 57% of atoms held and Al outermost. In rev-vdW-DF2 it had the lowest surface energy of 8 endings of 5 low-index faces that aren't polar, each in its smallest cell, at chemical potentials midway between those of the film's equilibria with its two neighbouring solids. In rev-vdW-DF2's tests of this slab with Cl, CO and an adatom, a finer k-mesh than the energies' moved an energy of adsorption by up to 0.02 eV (0.9%), a wider cell (where the site was the same) by 0.02 eV (0.9%), and more held layers by 0.02 eV (1.2%), where the percentages are of those energies' mean size.", "method": "Plane-wave PAW DFT in our DFT code. rev-vdW-DF2 made the structures and vibrations, from starts that learned potentials proposed, and r²SCAN+rVV10, optB88-vdW and RPBE are single points on those structures. optB88-vdW is close kin to rev-vdW-DF2, so their agreement shows little. RPBE has no dispersion, so it binds large fragments too weakly, to the slab and to each other. A star marks what is adsorbed. Energies are electronic, with no zero-point energy unless they say so. PET-MAD ran with D3 dispersion. The slab is Al72Ru54, with its lowest 72 atoms held, in a cell of 1.61 nm² by 30 Å, with a dipole correction. Its k-mesh is 2×2 shifted for structures and 3×3 for energies, which are extrapolated from a Gaussian smearing of 0.2 eV. Each energy had a search for lower electronic states. rev-vdW-DF2's also tested for a magnet, and the other methods have spin only where it found one. In a bond or a structure the slab's atoms are marked (s) and the layer's (l), and z is from the slab's highest atom under the layer alone. Atoms count as bonded within 1.22 times the sum of their covalent radii plus 0.1 Å, and hollows of different stacking aren't told apart. Wavenumbers are with the slab held still, so by the reduced mass the stretch of a bond to one of its atoms is too low, by up to about half where that atom is much the lighter. The layer is held still too, so the stretch of a heavy atom's bond to one of its light atoms can be several times too low. The layer serves as the surface. Its atoms stay near their places in the lowest arrangement found in which all touch the slab, and none of the slab's moves by over about 1.8 Å. Each energy is taken against that layer alone. Whatever the equation names is added to the whole layer. Whether such a layer would form, or last at a process's temperature, isn't tested here.", "the_layer_alone_in_rev-vdW-DF2": {"copies_by_their_bonds": {"Al to 4 Al and 1 Ru": 12, "Al to 4 Al": 6, "no bond to the slab": 6}, "contacts_of_bonding_length_between_copies": {"Al–Al": 60}}, "known_errors": ["Against 9 binding energies of H, O and small molecules on Ru, Rh and Ir, derived from measurements, the mean absolute error was 0.33 eV (29% of the mean size) in rev-vdW-DF2, 0.49 (43%) in r²SCAN+rVV10, 0.33 (29%) in optB88-vdW and 0.29 (25%) in RPBE. In rev-vdW-DF2, all of them were too strong. RPBE's error is mostly that of NH₃ and two alkanes, which it binds too weakly or not at all. In rev-vdW-DF2, 7 differences between them of over 0.2 eV (0.61 on average) were 25% off, and 100% had the right sign. So rev-vdW-DF2 missed our pass mark (0.2 eV and 25%, with differences under 50% off and 85% right in sign). Trends between faces are barely tested. No measured case had a halogen, a precursor or a large ligand, or was on Mo or a compound.", "In all 26 whole reactions that were checked against tabulated enthalpies (of metal halides, carbonyls and RuO₄), all four methods put the way from the gaseous precursor to the film too far uphill, by a mean 1.6 to 1.9 eV a molecule (47% to 57% of the mean size). Their spread doesn't show this error, and how it's shared among the steps is unknown.", "That check is of clean faces. Among spectators only two values were checked, water's binding among O on Ru and CO's barrier to burning among O on Rh (with 0.44 of a layer, against the measured 0.5), and the mean absolute error was 0.18 eV (20% of the mean size) in rev-vdW-DF2, 0.33 (37%) in r²SCAN+rVV10, 0.18 (21%) in optB88-vdW and 0.27 (30%) in RPBE. These are too few for a pass.", "A lower arrangement may exist. A fragment that is no step's reactant has seldom had such a start.", "Of 161 random states and tops on covered faces, a search twice as long from another seed found one lower by over 0.1 eV for 29 (18%), by 1.12 eV at most, and only a higher one for 25. It found one for 1 of the 2 that had none.", "In 14 random cases with no spin in the narrower cells, VASP's r²SCAN+rVV10 gave the saddles' heights over their two ends within 0.008 eV of this program's on average (1.0% of their mean size), and 0.04 eV at worst."], "search": "The learned potential PET-MAD relaxed 112 starts, and then 96 changes to the lowest. The starts brought the free molecule down onto the layer, and as that could bond its centre to the surface, 72 more were docked. Another learned potential relaxed the lowest again, with more starts. DFT relaxed 5 of the proposed structures. The given state is from one that was taken from the path of a step.", "reaction": "Ru(tmm)(CO)3(g) → Ru(tmm)(CO)3*", "its_energy_eV": {"covered": {"rev-vdW-DF2": -2.29, "r²SCAN+rVV10": -2.72, "optB88-vdW": -2.54, "RPBE": 0.44, "range": "3.16 eV, 158% of their mean size (0.43 eV without RPBE)", "signs": "differ, but only by RPBE's"}, "clean": {"rev-vdW-DF2": -1.53, "r²SCAN+rVV10": -1.53, "optB88-vdW": -1.71, "RPBE": -0.26}}, "rise_from_the_clean_face_eV": {"rev-vdW-DF2": -0.75, "r²SCAN+rVV10": -1.19, "optB88-vdW": -0.83, "RPBE": 0.69, "range": "1.88 eV, 217% of their mean size (0.44 eV without RPBE)", "signs": "differ, but only by RPBE's"}, "in_rev-vdW-DF2": {"bonded": "Ru to 3 Al; C to 1 Al (×2); C to 3 Al (×2); O to 2 Al (×2)", "bonded_on_the_clean_face": "Ru to 1 Al; C to 1 Al; O to 1 Al (×2)", "bonds_to_the_slab_Å": {"Ru1–Al(l)": [2.44, 2.58, 2.59], "C2–Al(l)": [2.0], "C12–Al(l)": [2.45], "C14–Al(l)": [2.01, 2.1], "C14–Al(s)": [2.32], "O15–Al(l)": [1.84, 1.89], "C16–Al(l)": [2.02, 2.06], "C16–Al(s)": [2.2], "O17–Al(l)": [1.84, 1.89]}, "own_bonds_Å": {"Ru1–C5": 2.31, "C2–C5": 1.49, "Ru1–C6": 2.31, "C5–C6": 1.42, "Ru1–C9": 2.21, "C5–C9": 1.45, "Ru1–C12": 1.87, "C12–O13": 1.17, "Ru1–C14": 2.33, "C14–O15": 1.49, "Ru1–C16": 2.5, "C16–O17": 1.51}, "bader_charge_e": -7.19, "bader_charges_e": {"Ru1": -0.42, "C2": -0.58, "C5": -0.05, "C6": -0.12, "C9": -0.15, "C12": 0.66, "O13": -1.12, "C14": -1.29, "O15": -1.42, "C16": -1.45, "O17": -1.42}, "work_function_eV": {"the_layer_alone": 4.27, "with_it": 4.29}, "structure_Å": "Ru1 0.00 0.00 3.86; C2 1.81 -2.70 4.58; H3 2.81 -2.79 5.03; H4 1.28 -3.66 4.71; C5 1.05 -1.57 5.18; C6 1.67 -0.33 5.41; H7 2.71 -0.19 5.10; H8 1.36 0.30 6.25; C9 -0.39 -1.58 5.35; H10 -0.94 -2.46 5.02; H11 -0.80 -1.11 6.25; C12 -0.56 1.26 5.13; O13 -0.92 1.88 6.05; C14 1.58 0.47 2.21; O15 2.66 -0.50 2.54; C16 0.02 -1.80 2.13; O17 -1.02 -2.83 2.53; Al(l) -0.27 2.43 2.99; Al(l) -0.34 0.11 1.44; Al(l) -2.50 0.11 3.23; Al(l) 1.92 -2.24 2.64; Al(s) 1.79 0.19 -0.08; Al(l) 2.02 2.35 1.66; Al(l) 4.14 0.16 1.68; Al(s) -0.15 -1.94 -0.06; Al(l) -2.48 -2.06 1.61; Al(l) -0.34 -4.29 1.64"}, "notes": ["Ru(tmm)(CO)3* is bound differently on the clean face (Ru to 1 Al; C to 1 Al; O to 1 Al (×2)), so the two faces' values are of unlike states."], "doubts": ["Some of these results are doubtful; see the notes after them."], "notes_on_the_results": {"doubts": ["Ru(tmm)(CO)3* moves an atom of the slab or the layer by 0.94 Å, so it doesn't simply lie on the face as that was cut.", "In rev-vdW-DF2 1 of 5 starts of Ru(tmm)(CO)3* didn't stay as they were. The lowest of those moved an atom of the surface by 2.0 Å, 0.41 eV above the given state.", "The layer itself may not last. In rev-vdW-DF2 a structure of it in which a copy rose out of contact with the slab lay 0.27 eV lower, and was set aside."]}, "run_times": ["a search for a fragment's layers with the learned potential PET-MAD (162 atoms): 1,801 s on 16 vCPUs (AMD EPYC).", "anneals by molecular dynamics, and relaxations with a learned potential, and not DFT (150 atoms): 136 s on one shared H100.", "relaxations with a learned potential, and not DFT, 2 runs (150 to 167 atoms): 1 to 57 s each on one shared H100.", "rev-vdW-DF2 relaxation of a slab in our DFT code, 10 runs (150 to 167 atoms): 68 to 657 s each on 16 vCPUs (AMD EPYC, Intel Xeon).", "rev-vdW-DF2 single point on a slab in our DFT code, with a search for lower electronic states, 4 runs (150 to 167 atoms): 82 to 552 s each on 16 vCPUs (AMD EPYC, Intel Xeon).", "a search for a fragment's poses with the learned potential PET-MAD (167 atoms): 2,856 s on 16 vCPUs (AMD EPYC).", "r²SCAN+rVV10 single point on a slab in our DFT code, with a search for lower electronic states, 2 runs (150 to 167 atoms): 368 to 655 s each on 16 vCPUs (AMD EPYC, Intel Xeon).", "optB88-vdW single point on a slab in our DFT code, with a search for lower electronic states, 2 runs (150 to 167 atoms): 117 to 132 s each on 16 vCPUs (AMD EPYC).", "RPBE single point on a slab in our DFT code, with a search for lower electronic states, 2 runs (150 to 167 atoms): 90 to 133 s each on 16 vCPUs (Intel Xeon).", "rev-vdW-DF2 force constants of an adsorbate by finite differences in our DFT code, 3 runs (167 atoms): 937 to 1,647 s each on 16 vCPUs (AMD EPYC, Intel Xeon)."]}